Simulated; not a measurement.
{"formula": "BaSi2O5", "space_group": "Pnma", "property": "point defect", "of": {"defect": "Cl on O's site", "site": ["O", "8d", 0.0865, 0.0374, 0.7618]}, "method": {"name": "HSE06 supercell at one k-point, with the atoms held where r²SCAN left them after a search in PBEsol, and corrected for its size", "program": "VASP 6.6.1, with our DFT code for the band gap and the permittivities, and pydefect 0.10.1 for the correction", "known_error": "Twenty donors' levels were 0.13 eV from measured ones on average, but the eight deeper than 0.1 eV were 0.3 off and the worst 1.2."}, "notes": ["The remaining notes are on the crystal's structure and ground state.", "The gap in r²SCAN is typically 20 to 30% too narrow, by our tests."], "caution": "Some of these results are doubtful; see the notes after them.", "structure": {"cell": {"a": 13.56, "b": 7.699, "c": 4.632}, "sites": [["Ba", "4c", 0.0437, 0.25, 0.2155], ["Si", "8d", 0.1834, 0.5481, 0.6378], ["O", "4c", 0.3383, 0.25, 0.0446], ["O", "8d", 0.0865, 0.0374, 0.7618], ["O", "8d", 0.219, 0.0541, 0.3458]], "relaxed_in": "r²SCAN", "starting_structure": "a measured one from the Crystallography Open Database"}, "values": {"host_band_gap_eV": 6.6, "stable_charges": [1, -1], "transition_levels": [{"charges": "+1/-1", "above_valence_band_eV": 4.88, "below_conduction_band_eV": 1.73}]}, "ground_state": {"method": "r²SCAN", "program": "our DFT code", "energy_above_hull_meV_per_atom": 0, "magnetic_order": "none"}, "notes_on_the_results": {"notes": ["Charges from +1 to −1 were calculated, in a supercell of 128 atoms whose images lie 12.0 Å apart. There, at one mean-value k-point, away from Γ, VASP relaxed eleven defect structures with PBEsol, and then, with r²SCAN, the best at each charge that the defect held. A relaxation stops, often at its first step in the second functional, once it is predicted to gain under 4 meV more in the first or 8 meV in the second, and that gain is counted. One that runs out of steps may have up to 50 meV left. The size correction (after Kumagai and Oba) uses a static permittivity of 6.4 to 8.4 by axis. Of three sites it is on the one that is lowest at a charge of +1, by 1.63 and 2.12 eV in PBEsol. Its other charges were started only there, and on another site its levels may differ.", "VASP then ran HSE06 on three of the defect's structures and on the perfect cell, with the atoms held. Those are the states that were stable in r²SCAN or might become so, and the hybrid hasn't tested any other charge. The valence-band top is the perfect cell's highest level, moved by r²SCAN's step from its k-point to the true top, and the gap of 6.6 eV is HSE06's by our DFT code.", "As the Fermi level rises through the gap, the defect's charge goes from +1 to −1. (+1/−1) lies 4.88 eV above the valence-band top and 1.73 eV below the conduction-band bottom. It takes more than one electron at once (negative U), and there the charge 0 lies 0.58 eV higher.", "Counting from the valence-band top, the study from r²SCAN's energies, in the same gap, has (+1/−1) at 4.87 eV.", "At a charge of +1, it has 1 Si at 2.06 Å and 1 Ba at 3.01 Å, where O had 1 Si at 1.58 Å and 1 Ba at 2.73 Å. At a charge of −1, it has 5 O at 2.68 to 3.18 Å, 3 Ba at 2.83 to 3.22 Å and 2 Si at 2.91 to 3.22 Å, where O had 1 Si at 1.58 Å, 3 Ba at 2.73 to 3.07 Å and 1 O at 3.27 Å (of which 1 Si is now 3.75 Å away), and lies 2.3 Å off the site, and one O atom has moved 0.7 Å away from the defect's site.", "At a charge of −1 it has moved so far that it is really an interstitial beside a vacancy. Only the nearest neighbours are listed, so longer bonds may be left out.", "HSE06 often makes so wide a gap too narrow, by a few tenths of an eV or, in the widest, by over 2 eV, so levels may lie further from one edge or both than is given, and one just inside the true gap may be missed."]}, "run_times": {"this_property": ["Our DFT code, r²SCAN single point (32 atoms, 24 k-points): 16 s on 4 vCPUs (AMD EPYC).", "Our DFT code, HSE06 single point with band energies (32 atoms, 18 k-points, bands at 1 k-point): 2.4 min on 16 vCPUs (AMD EPYC).", "Our DFT code, r²SCAN single point with band energies (32 atoms, 48 k-points, bands at 4 k-points): 11 s on 16 vCPUs (AMD EPYC).", "Our DFT code, r²SCAN DFPT Γ-point phonons, permittivity and Born charges with their ground state (32 atoms, 24 k-points, further k-points of its own for the field's response): 73 s on 16 vCPUs (AMD EPYC).", "pydefect, finite-size charge corrections, 12 runs: 2 to 5 s each on 4 vCPUs, summing to 38 s.", "Its runs, timed or not, include those on the perfect crystal, and the semilocal search for the defect's structures."]}}